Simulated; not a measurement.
{"formula": "CuAg2In4", "space_group": "C2/m", "property": "Bader charges", "method": {"name": "r²SCAN, with Bader's analysis of the density", "program": "our DFT code", "known_error": "In our tests on over 100 crystals, our DFT code's and VASP's mean charges of an element differed by 0.01 e in the median, and by about 0.3 e at most, in perchlorates, where our DFT code's match a calculation with all the electrons."}, "notes": ["Sites are numbered by element in the order of the structure's list, and are given only where an element's atoms differ by 0.05 e or more.", "A Bader charge is not an oxidation state: in a salt it's usually smaller, and in an alloy it also counts how the atoms share the space.", "Our own script averages the atoms' charges, and gives any maximum of the density on a bond between two like atoms of a non-metal or metalloid to those atoms.", "Electrons between the atoms, as in an electride, count as an atom's unless the density has a maximum there."], "structure": {"cell": {"a": 12.695, "b": 4.347, "c": 5.688, "beta": 109.75}, "sites": [["Cu", "2a", 0, 0, 0], ["Ag", "4i", 0.2136, 0, 0.3284], ["In", "4i", 0.1599, 0, 0.7963], ["In", "4i", 0.4472, 0, 0.6997]], "relaxed_in": "r²SCAN", "starting_structure": "a calculated one from the Alexandria database"}, "values": {"mean_charges_e": {"Cu": -0.33, "Ag": -0.37, "In": 0.27}, "charges_of_unlike_sites_e": {"In1": 0.31, "In2": 0.22}, "mean_basin_volumes_Å3": {"Cu": 15.7, "Ag": 20.1, "In": 23.0}}, "ground_state": {"method": "r²SCAN", "program": "our DFT code", "energy_above_hull_meV_per_atom": 38, "magnetic_order": "none"}, "run_times": {"this_property": ["Our DFT code, r²SCAN single point with Bader charges (7 atoms, 648 k-points): 16 s on 16 vCPUs (AMD EPYC)."]}}